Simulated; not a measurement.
{"formula": "Sr4CoRuO8", "space_group": "Cmmm", "property": "magnetic ordering temperature, exchange couplings and magnons", "method": {"name": "r²SCAN+U (U = 2.3 eV on Co) fit to collinear orders' energies, with a classical Monte Carlo", "program": "The DFT code and UppASD 6.0.2", "known_error": "On oxides and fluorides with a U it was mostly too low, and came within a quarter of the measured ordering temperature for 7 of 9 in our first test but only 1 of 11 in a second, where it gave 0.1 to 2 times the measured one, and it was far too high for a ferromagnetic iodide."}, "notes": ["These values belong to the calculated collinear order, which may well not be the real one, and another order would have others.", "The couplings are from the energies of collinear orders, with the relaxed crystal held. 19 runs were made, in cells of up to 28 atoms. The k-meshes have 24 to 48 points.", "The model leaves out anisotropy, which can hold a collinear order against a small gain.", "The Curie–Weiss temperature is much rougher than an ordering temperature, and can have the wrong sign where couplings compete.", "A coupling's neighbours are the number of such pairs that an atom of its first site has, on average.", "With a U the couplings and magnons may still be too strong. Classical spins order too low, which can hide that in the temperature.", "The remaining notes are on the crystal's structure and ground state.", "r²SCAN+U can choose the wrong magnetic order, or give one to a crystal that really has none."], "caution": "Some of these results are doubtful; see the notes after them.", "values": {"neel_temperature_K": null, "mean_field_temperature_K": null, "curie_weiss_temperature_K": 156, "model_keeps_the_order": false, "magnon_bandwidth_meV": null, "mean_spins_with_what_they_induce_μB": {"Co": 4.0, "Ru": 3.0}, "chief_couplings": [{"pair": "Co–Ru", "distance_Å": 3.94, "neighbours": 4, "spins": "parallel", "J_meV": 19.8}, {"pair": "Co–Ru", "distance_Å": 6.79, "neighbours": 4, "spins": "opposed", "J_meV": -0.36}, {"pair": "Co–Co", "distance_Å": 5.57, "neighbours": 2, "spins": "parallel", "J_meV": -1.3}, {"pair": "Co–Co", "distance_Å": 5.57, "neighbours": 2, "spins": "parallel", "J_meV": -1.1}, {"pair": "Co–Co", "distance_Å": 6.79, "neighbours": 4, "spins": "opposed", "J_meV": -0.24}, {"pair": "Co–Co", "distance_Å": 7.87, "neighbours": 4, "spins": "parallel", "J_meV": -10.4}, {"pair": "Ru–Ru", "distance_Å": 5.57, "neighbours": 2, "spins": "parallel", "J_meV": -1.9}, {"pair": "Ru–Ru", "distance_Å": 5.57, "neighbours": 2, "spins": "parallel", "J_meV": -1.8}, {"pair": "Ru–Ru", "distance_Å": 6.79, "neighbours": 4, "spins": "opposed", "J_meV": -0.19}, {"pair": "Ru–Ru", "distance_Å": 7.87, "neighbours": 4, "spins": "parallel", "J_meV": -0.6}]}, "structure": {"cell": {"a": 5.569, "b": 12.38, "c": 5.567}, "sites": [["Sr", "4i", 0, 0.357, 0], ["Sr", "4j", 0, 0.1415, 0.5], ["Co", "2a", 0, 0, 0], ["Ru", "2c", 0.5, 0, 0.5], ["O", "4i", 0, 0.1567, 0], ["O", "4j", 0, 0.3391, 0.5], ["O", "8o", 0.2553, 0, 0.2553]], "relaxed_in": "r²SCAN+U (U = 2.3 eV on Co)", "starting_structure": "a guess, made by putting other elements into another crystal's structure, and relaxing or resizing it with learned potentials"}, "ground_state": {"method": "r²SCAN+U", "program": "dft", "energy_above_hull_meV_per_atom": 0, "magnetic_order": "antiferromagnetic", "kind_of_order_is_decided_in_this_method": false}, "notes_on_the_results": {"notes": ["They are fitted to E = −Σ J e·e over pairs of unit vectors, so a positive J favours parallel spins. There are 10 couplings, out to 7.9 Å, which take in those of longer bonds. The fit misses the energies by 0.10 meV per spin, where those energies span 81 meV per spin.", "All of one atom's couplings add up to: Co +35.1, Ru +71.4 meV. In such a sum each counts as positive where it favours this order. In the model, parallel spins lie 2.3 meV per spin above this order, with the structure held.", "Cooled in UppASD, the model ends in a spiral or canted state, 1.0 meV per spin below this order. That gain is 3.7% of the cooled state's energy. In that state the Co–Ru pairs at 3.94 Å that are parallel in this order have a mean cosine of +0.82, and the Co–Co pairs at 7.87 Å that are parallel in this order have a mean cosine of +0.34.", "In a classical Monte Carlo (UppASD) the cooled state orders at 43 K, against 216 K in mean field. Since that state isn't the collinear order that was calculated, neither of its temperatures is given as a value.", "With the same couplings, quantum spins that all had one S would have mean-field and Curie–Weiss temperatures (S + 1)/S times as large as these classical ones. But the model's moments differ in size, and if the real spins do too, no such factor holds.", "The remaining notes are on the crystal's structure and ground state.", "The crystal has moments on Ru, which has no U, and in our tests on such compounds the gap in r²SCAN+U was typically a third of HSE06's.", "The ground state leaves out spin–orbit coupling, which is strong on Ru, and can change or remove the moments, and with them the order and any gap."]}, "run_times": {"this_property": ["r²SCAN+U single point, 11 runs (spin-polarised): from 11 s (14 atoms, 48 k-points) to 41 s (28 atoms, 24 k-points) on 4 vCPUs (AMD EPYC), summing to 5.3 min.", "r²SCAN+U single point, 8 runs (28 atoms, 24 k-points, spin-polarised): 11 to 15 s each on 16 vCPUs (AMD EPYC), summing to 1.7 min.", "UppASD, classical Heisenberg Monte Carlo temperature scan with the model's ground state (4 spins and 40 couplings per cell, supercells of some thousands of spins): 54 s on 16 vCPUs (AMD EPYC).", "Together these used 63 vCPU-minutes."]}}